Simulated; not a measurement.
{"formula": "CaIn2As2", "space_group": "R-3m", "property": "spin–orbit splittings at the band edges", "method": {"name": "r²SCAN with spin–orbit coupling", "program": "dft", "known_error": "In our tests on 11 semiconductors with no atom heavier than tellurium, r²SCAN's split-off energies were typically 5% under the measured ones (in Carrier and Wei, arXiv:cond-mat/0403409), while its gaps are usually too narrow, and its spin splittings have had only one test against measurement (Sakano et al., arXiv:1205.3005)."}, "notes": ["The bands, and so the gap, were made self-consistent with spin–orbit coupling, with no atom moved.", "The crystal has an inversion, which with time reversal keeps every level twofold, so no band's spins are split.", "Coordinates of k are in the reciprocal axes of the conventional cell."], "caution": "The crystal's structure or ground state is in some doubt; see the notes after the results.", "values": {"r²SCAN_gap_without_the_coupling_eV": 0.31, "r²SCAN_gap_with_the_coupling_eV": 0.3, "valence_top_at": "zone-boundary point k = (0, 0, 1.5)", "conduction_bottom_at": "zone-boundary point k = (0, 0, 1.5)", "valence_spin_splitting_meV": 0, "valence_spin_splitting_coefficient_α_eV_Å": 0, "conduction_spin_splitting_meV": 0, "conduction_spin_splitting_coefficient_α_eV_Å": 0}, "structure": {"cell": {"a": 4.161, "c": 26.511}, "sites": [["Ca", "3a", 0, 0, 0], ["In", "6c", 0, 0, 0.4476], ["As", "6c", 0, 0, 0.265]], "relaxed_in": "r²SCAN+rVV10", "starting_structure": "a calculated one from the Alexandria database"}, "ground_state": {"method": "r²SCAN+rVV10", "program": "dft", "energy_above_hull_meV_per_atom": 0, "magnetic_order": "none"}, "notes_on_the_results": {"notes": ["Without the coupling, neither edge is a threefold level that lies clear of the other bands, so no split-off energy is given.", "The remaining notes are on the crystal's structure and ground state.", "In r²SCAN+rVV10, a gap as narrow as this crystal's is often half the real one, or less."]}, "run_times": {"this_property": ["r²SCAN single point, 2 runs (5 atoms): 6 s (100 k-points) and 8 s (392 k-points) on 4 vCPUs (AMD EPYC).", "r²SCAN single point with band energies, 3 runs (5 atoms, 242 k-points): from 5 s (bands at 3 k-points) to 10 s (bands at 104 k-points) on 4 vCPUs (AMD EPYC), summing to 21 s.", "r²SCAN+SOC single point with band energies (5 atoms, 121 k-points, with a search for the band edges over many further k-points): 9 s on 16 vCPUs (AMD EPYC).", "Together these used 4.7 vCPU-minutes."]}}